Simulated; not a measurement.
{"formula": "YAl3", "space_group": "R-3m", "property": "plasma frequency and Fermi velocity", "method": {"name": "r²SCAN", "program": "The DFT code and BoltzTraP2 26.3.1", "known_error": "In our tests on 28 metals, its plasma frequencies missed the measured ones by 13% in the median and were mostly too high, most of all in the magnets Fe and FeSn, at 1.7 and 2.6 times the measured."}, "notes": ["BoltzTraP2 interpolated the bands from 638 irreducible k-points. The sums over the Fermi surface are at 300 K, without spin–orbit coupling. The plasma frequency is Drude's, unscreened. All electrons are taken to have one mean free path λ, which isn't calculated. Correlations that make electrons heavier are left out.", "The remaining notes are on the crystal's structure and ground state.", "A real form can lie above another if it is made at high pressure or temperature. DFT can also misrank two forms, as r²SCAN puts rutile above anatase, and hcp Co above bcc."], "caution": "The crystal's structure or ground state is in some doubt; see the notes after the results.", "values": {"plasma_frequency_eV": 4.14, "rms_fermi_velocity_1e5_m_per_s": 6.41, "resistivity_times_mean_free_path_1e-16_ohm_m2": 19.4, "lowest_plasma_frequency_eV": 4.05, "highest_plasma_frequency_eV": 4.32, "resistivity_times_mean_free_path_along_best_axis_1e-16_ohm_m2": 18.6, "resistivity_times_mean_free_path_along_worst_axis_1e-16_ohm_m2": 19.9}, "structure": {"cell": {"a": 6.199, "c": 20.994}, "sites": [["Y", "3a", 0, 0, 0], ["Y", "6c", 0, 0, 0.2173], ["Al", "9e", 0.5, 0, 0], ["Al", "18h", 0.1448, 0.8552, 0.5566]], "relaxed_in": "r²SCAN", "starting_structure": "a calculated one from the Materials Project"}, "ground_state": {"method": "r²SCAN", "program": "dft", "energy_above_hull_meV_per_atom": 8, "magnetic_order": "none"}, "notes_on_the_results": {"notes": ["The plasma frequency is 4.05 eV in the ab plane and 4.32 along c, with a root mean square of 4.14.", "The resistivity times λ is 19.9 × 10⁻¹⁶ Ω m² in the ab plane and 18.6 along c, with a harmonic mean of 19.4.", "The remaining notes are on the crystal's structure and ground state.", "The crystal lies 8 meV per atom above another structure of this formula, one from the Materials Project in space group P6_3/mmc."]}, "run_times": {"this_property": ["r²SCAN single point with band energies (12 atoms, 200 k-points, bands at 40 k-points): 10 s on 4 vCPUs (AMD EPYC).", "r²SCAN single point with band energies, 4 runs (12 atoms, 200 k-points): from 8 s (bands at 146 k-points) to 16 s (bands at 638 k-points) on 16 vCPUs, summing to 51 s.", "BoltzTraP2, band interpolation and Boltzmann transport, 3 runs (12 atoms): from 6 s (4 bands, 40 irreducible k-points) to 11 s (5 bands, 638 irreducible k-points) on 4 vCPUs (AMD EPYC), summing to 24 s.", "Together these used 16 vCPU-minutes."]}}